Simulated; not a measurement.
{"series": "Guests making the same hops into vacancies of amorphous Ta₅₀C₂₅N₂₅, in which only the guest changes", "guest": "Au", "host": "amorphous Ta₅₀C₂₅N₂₅", "what": "One Au atom on a site of Ta, hopping into a vacancy of that site's element beside it. A real glass needn't diffuse by vacancies, which can close up, above all when it's warm.", "method": "Plane-wave PAW DFT in our DFT code, in neutral cells at the host's own lattice, with a Gaussian smearing of 0.1 eV and no vibrational terms. r²SCAN relaxed the atoms to about 0.025 eV/Å, and ran climbing-image elastic bands to 0.06, at the one k-point (¼, ¼, ¼) and without the program's default test that a top has only one unstable direction. Its energies are single points with a search for lower electronic states, on a shifted 2×2×2 mesh, with a smooth cutoff centred on 510 eV, and are extrapolated to no smearing. PBEsol and RPBE have the same structures, scaled to the host's volume in that functional, with no relaxation or search of their own, so a very low barrier can come out negative. They start from r²SCAN's state, or for a foreign guest from V to Ni afresh, with a moment on it.", "search": "The learned potential PET-MAD-S 1.6 tried 24 random vacancies, each with up to three of its nearest like atoms. 22 stayed open at both ends of a hop with a barrier, and each took its easiest such hop. r²SCAN ran 12 of them for the host's own atom, and these are among those that it confirmed. So they aren't a fair sample of all its sites, and probably favour that atom over a guest. A guest starts from that atom's band. The potential also relaxed three bowed paths for it, and r²SCAN ran the lowest that went another way, if that was about as low. Other neighbours' hops, and the vacancy's way back round the guest, weren't tried.", "definitions": "The substitution energy is that of exchanging a host atom for the guest, with both elements as reservoirs. It and the binding count from any lower state to which the host relaxed once its atom was put back (host_settled_by_eV). A vacancy's formation energy is against its own element too. The binding is positive where the guest makes the vacancy cheaper to form. The barrier is the path's top over its start. The activation over the host's own atom is the guest's barrier, less that atom's on the same hop and less the binding. An element's reference is its crystal, relaxed in each functional: face-centred cubic Au; body-centred cubic Ta. A rate is (kT/h) exp(−barrier/kT), with that prefactor assumed, for a guest that is already at the start. It ignores the hop back, and so is no rate of diffusion. Neighbours lie within 0.45 Å of the sum of the two covalent radii. Charges and volumes are Bader's, and are null where the program warned of unstable basins at or beside the guest, and for Be, whose charges proved erratic. Moments are Hirshfeld's, and in a host that is otherwise no magnet a small one on the cell alone may be an artefact. atoms_near lists those within 3.6 Å of the guest, by their x, y and z from it in Å. band is at the one k-point, and gives each image's distance of the guest from its start in Å, and its energy in eV. Of the other bands, an unfinished one was usually stopped as too high, so its top is no saddle, and one to no well ends under 0.05 eV below its top. band's_warnings are the program's own codes. estimated_change_at_a_relaxed_volume_eV comes from the pressures and the bulk modulus, and isn't included in any value.", "lab_check": "This sort of host hasn't been checked. In metallic glasses, changes between guests in the main method's mean activation over the host's own atom missed those in measured activation energies of diffusion by 105% of their size.", "known_errors": "Sites differ, and one guest's barriers in one host scatter by a median 60% of their mean. A missed path leaves a barrier too high. Twice as many bowed paths from another seed moved 48 barriers by a mean of 0.000 eV (0.0% of their mean size). Going from the one k-point to the mesh moved 1309 barriers of voids and vacancies by a mean of 0.05 eV (5% of their mean size), and a 3×3×3 mesh then moved 16 voids' barriers by a mean of 0.02 eV (1% of their mean size). VASP's r²SCAN, on the same structures, differed from 23 barriers by a mean of 0.005 eV (0.5% of their mean size). The test of a top's order left 13 voids' barriers unchanged, 12 of them in metallic glasses. Three more, in trial cells of nitrides, gave no comparison, as the repeat found a lower start. No larger cell was tried.", "the_host": {"cells": "3 periodic cells with no surface, chosen from four or five for a low energy and no strong Bragg peak, though so small a cell can be partly ordered or demixed. Learned potentials quenched them from the melt (NEP89, under 1 GPa, at about 800 K/ps; PET-MAD-S 1.6 at about 400 K/ps), with springs to keep hot anions from pairing. The learned PET-MAD-S 1.6 annealed each briefly and kept whichever of 370 or more local disturbances, swaps of unlike atoms among them, lowered it, and r²SCAN relaxed it to about zero stress. Such a glass can still settle further, and a deposited film can be more porous, less pure or crystalline.", "atoms_in_a_cell": {"C": 28, "N": 28, "Ta": 56}, "in_r²SCAN_without_spin": {"density_g_cm3": 13.26, "one_cell's_rough_bulk_modulus_GPa": 240, "states_at_the_Fermi_level_per_eV_and_atom": 0.29, "mean_Bader_charges_e": {"C": -1.75, "N": -1.7, "Ta": 1.73}}}, "over_the_hops": {"on_Ta_sites": {"substitution_energy_eV": {"count": 4, "mean": {"r²SCAN": 2.68, "PBEsol": 2.79, "RPBE": 2.54}, "r²SCAN's_range": [1.38, 4.08], "r²SCAN's_standard_error": 0.57, "methods'_agreement_beyond_0.05_eV": {"on_each_member's_sign": {"agree": 4, "disagree": 0}, "on_each_pair's_order": {"agree": 6, "disagree": 0}}}, "activation_over_the_host's_own_atom_eV": {"count": 1, "mean": {"r²SCAN": -1.3, "PBEsol": -1.36, "RPBE": -1.27}, "methods'_agreement_beyond_0.05_eV": {"on_each_member's_sign": {"agree": 1, "disagree": 0}}}}}, "hops": [{"hop": 1, "cell": 1, "between_sites_of": "Ta", "no_barrier": "From both sites the guest relaxed to within 1 Å of one place, so it makes no hop between them.", "substitution_energy_eV": {"r²SCAN": 1.38, "PBEsol": 1.59, "RPBE": 1.41}, "barrier_of_the_host's_own_atom_eV": {"r²SCAN": 1.54, "PBEsol": 1.58, "RPBE": 1.54}, "vacancy's_formation_energy_with_no_guest_eV": {"r²SCAN": 2.7, "PBEsol": 3.16, "RPBE": 2.43}, "in_r²SCAN": {"with_no_vacancy": {"distance_from_the_site_Å": 0.6, "neighbours": {"C": {"count": 2, "shortest_Å": 2.25, "mean_Å": 2.25}, "Ta": {"count": 8, "shortest_Å": 2.64, "mean_Å": 3.03}}, "charge_e": -0.76, "volume_Å³": 20.7, "moment_μB": 0.0}, "at_the_start": {"neighbours": {"C": {"count": 2, "shortest_Å": 2.18, "mean_Å": 2.21}, "Ta": {"count": 5, "shortest_Å": 2.66, "mean_Å": 2.98}}, "charge_e": -0.54, "volume_Å³": 23.6, "moment_μB": 0.0, "atoms_near": "C -0.21 2.15 0.26; C -0.83 -1.02 -1.81; Ta 0.74 0.98 2.36; Ta -0.12 -2.60 -0.69; Ta 0.79 -1.98 2.05; C -2.99 -1.05 0.36; Ta -0.85 0.65 -3.10; Ta -2.51 0.14 2.13; N 1.74 -2.79 0.23; N 2.86 -0.25 -2.07"}}}, {"hop": 2, "cell": 2, "between_sites_of": "Ta", "no_binding": "The guest's places with and without the vacancy are 1.3 Å apart, so the difference between two sites might count as binding.", "doubts": ["At the start, the guest lies over 1 Å from its place in the hop of the host's own atom.", "Some of these results are doubtful; see the notes after them."], "substitution_energy_eV": {"r²SCAN": 2.26, "PBEsol": 2.48, "RPBE": 2.08}, "barrier_of_the_host's_own_atom_eV": {"r²SCAN": 1.11, "PBEsol": 1.12, "RPBE": 0.91}, "vacancy's_formation_energy_with_no_guest_eV": {"r²SCAN": 2.4, "PBEsol": 2.93, "RPBE": 2.15}, "in_r²SCAN": {"with_no_vacancy": {"distance_from_the_site_Å": 0.7, "neighbours": {"C": {"count": 1, "shortest_Å": 2.35, "mean_Å": 2.35}, "N": {"count": 1, "shortest_Å": 2.49, "mean_Å": 2.49}, "Ta": {"count": 6, "shortest_Å": 2.75, "mean_Å": 2.87}}, "charge_e": -0.61, "volume_Å³": 20.5, "moment_μB": 0.0}, "at_the_start": {"neighbours": {"C": {"count": 3, "shortest_Å": 2.15, "mean_Å": 2.32}, "Ta": {"count": 6, "shortest_Å": 2.99, "mean_Å": 3.18}}, "charge_e": 0.11, "volume_Å³": 21.4, "moment_μB": 0.0, "atoms_near": "C -0.54 1.45 1.50; C 0.14 -1.41 -1.80; C -0.24 1.48 -2.04; C -0.57 -2.76 0.70; Ta 0.52 0.38 2.92; C 2.47 -1.79 0.65; Ta -1.66 -2.43 -1.08; Ta -0.98 3.07 0.15; Ta 1.27 -2.87 -0.80; Ta 0.89 -2.34 2.06; Ta -1.08 -0.18 -3.08; C 0.21 2.78 -1.72; N -3.07 -0.70 -0.92; C 2.74 0.34 -1.96; N -2.91 -0.88 1.73; Ta -2.71 1.10 2.07"}, "at_the_top": {"neighbours": {"C": {"count": 3, "shortest_Å": 2.18, "mean_Å": 2.43}, "Ta": {"count": 5, "shortest_Å": 2.75, "mean_Å": 3.15}}, "charge_e": 0.05, "volume_Å³": 21.6, "moment_μB": 0.0, "atoms_near": "C -1.05 1.48 1.21; C -0.41 -1.37 -2.11; C 1.89 -1.69 0.33; Ta 0.00 0.40 2.72; C -1.11 -2.70 0.39; C -0.79 1.55 -2.39; Ta 0.34 -2.34 1.79; Ta 0.72 -2.81 -1.12; C 2.19 0.40 -2.26; Ta 2.77 -0.60 1.96; Ta -1.51 3.11 -0.15; C -0.32 2.83 -2.01; Ta -2.21 -2.38 -1.38"}, "moving_most_across_the_top": "the guest", "at_the_end": {"neighbours": {"C": {"count": 1, "shortest_Å": 2.26, "mean_Å": 2.26}, "Ta": {"count": 7, "shortest_Å": 2.87, "mean_Å": 3.08}}, "charge_e": -0.43, "volume_Å³": 22.3, "moment_μB": 0.0}, "jump_Å": 2.07, "neighbours_left_behind": 8, "other_atoms_that_moved_over_1_Å": [], "band": [[0.0, 0.0], [0.6, 0.15], [1.2, 0.04], [1.7, -0.38], [2.1, -0.56], [2.1, -0.57], [2.1, -0.56]], "band's_warnings": ["neb_end_point"], "other_bands'_tops_eV": ["0.15"], "moved_with_spin": false, "rise_in_the_cell's_pressure_from_start_to_top_GPa": -0.23, "estimated_change_at_a_relaxed_volume_eV": {"barrier": 0.0}}, "notes_on_the_results": {"doubts": ["At the end, the guest lies over 1 Å from its place in the hop of the host's own atom."]}}, {"hop": 3, "cell": 2, "between_sites_of": "Ta", "no_barrier": "From both sites the guest relaxed to within 1 Å of one place, so it makes no hop between them.", "no_binding": "The guest's places with and without the vacancy are 1.9 Å apart, so the difference between two sites would count as binding.", "doubts": ["At the start, the guest lies over 1 Å from its place in the hop of the host's own atom."], "substitution_energy_eV": {"r²SCAN": 3.01, "PBEsol": 2.98, "RPBE": 2.86}, "barrier_of_the_host's_own_atom_eV": {"r²SCAN": 0.99, "PBEsol": 0.83, "RPBE": 0.94}, "vacancy's_formation_energy_with_no_guest_eV": {"r²SCAN": 2.45, "PBEsol": 3.0, "RPBE": 2.22}, "in_r²SCAN": {"with_no_vacancy": {"distance_from_the_site_Å": 0.8, "neighbours": {"C": {"count": 2, "shortest_Å": 2.23, "mean_Å": 2.39}, "N": {"count": 1, "shortest_Å": 2.35, "mean_Å": 2.35}, "Ta": {"count": 8, "shortest_Å": 2.67, "mean_Å": 2.92}}, "charge_e": -0.48, "volume_Å³": 18.7, "moment_μB": 0.0}, "at_the_start": {"neighbours": {"C": {"count": 1, "shortest_Å": 2.15, "mean_Å": 2.15}, "N": {"count": 1, "shortest_Å": 2.27, "mean_Å": 2.27}, "Ta": {"count": 5, "shortest_Å": 2.77, "mean_Å": 2.96}}, "charge_e": -0.07, "volume_Å³": 20.0, "moment_μB": 0.0, "atoms_near": "C -1.17 -1.29 -1.27; N 1.42 -0.46 1.71; C 2.06 -0.35 -1.53; C -1.51 -0.66 2.11; Ta -1.72 1.19 -1.82; Ta 2.80 0.60 0.29; Ta 1.11 1.50 -2.22; C -0.97 2.72 -0.51; Ta -2.51 -1.52 0.35; Ta 0.85 -1.57 -2.77; N -3.27 0.50 -0.40; C -0.30 0.20 -3.42; C -2.71 0.09 2.14; C 2.13 2.15 1.83; Ta 0.06 -1.52 3.20"}}}, {"hop": 4, "cell": 3, "between_sites_of": "Ta", "doubts": ["Some of these results are doubtful; see the notes after them."], "substitution_energy_eV": {"r²SCAN": 4.08, "PBEsol": 4.09, "RPBE": 3.8}, "activation_over_the_host's_own_atom_eV": {"r²SCAN": -1.3, "PBEsol": -1.36, "RPBE": -1.27}, "barrier_of_the_host's_own_atom_eV": {"r²SCAN": 1.76, "PBEsol": 1.78, "RPBE": 1.61}, "vacancy's_formation_energy_with_no_guest_eV": {"PBEsol": 3.62, "RPBE": 2.88}, "in_r²SCAN": {"with_no_vacancy": {"distance_from_the_site_Å": 0.8, "neighbours": {"N": {"count": 2, "shortest_Å": 2.05, "mean_Å": 2.05}, "Ta": {"count": 7, "shortest_Å": 2.72, "mean_Å": 3.0}}, "charge_e": 0.0, "volume_Å³": 18.7, "moment_μB": 0.0}, "at_the_start": {"neighbours": {"N": {"count": 2, "shortest_Å": 2.02, "mean_Å": 2.07}, "Ta": {"count": 5, "shortest_Å": 2.62, "mean_Å": 3.04}}, "charge_e": 0.23, "volume_Å³": 18.8, "moment_μB": 0.0, "atoms_near": "N 1.35 -0.87 1.23; N -0.84 1.32 -1.42; N -1.46 -2.00 0.58; Ta -0.90 2.40 0.57; N 1.01 -1.96 -1.44; C -1.85 0.96 1.69; Ta 2.74 -0.79 -0.24; Ta 1.20 1.89 -1.89; Ta -0.81 -2.98 -1.10; N -2.44 -1.37 -1.85; N 0.95 3.29 -0.17; C 2.71 0.43 -2.06; Ta -1.45 0.20 -3.17"}, "at_the_top": {"neighbours": {"C": {"count": 1, "shortest_Å": 2.25, "mean_Å": 2.25}, "N": {"count": 3, "shortest_Å": 2.05, "mean_Å": 2.27}, "Ta": {"count": 5, "shortest_Å": 2.61, "mean_Å": 3.16}}, "charge_e": 0.24, "volume_Å³": 19.7, "moment_μB": 0.0, "atoms_near": "N 1.63 -0.88 0.88; C -1.60 1.03 1.21; N -1.27 -1.99 0.19; N -0.64 1.42 -1.82; Ta -0.70 2.51 0.07; N 1.26 -1.88 -1.82; Ta 2.90 -0.74 -0.66; Ta 1.39 1.93 -2.28; Ta -0.54 -2.92 -1.47; N -2.23 -1.28 -2.24; Ta -3.15 -1.49 -0.25; Ta 2.63 -0.02 2.42; N 1.18 3.33 -0.57; Ta 1.57 -2.75 1.70"}, "moving_most_across_the_top": "the guest", "at_the_end": {"neighbours": {"C": {"count": 1, "shortest_Å": 2.15, "mean_Å": 2.15}, "N": {"count": 1, "shortest_Å": 2.16, "mean_Å": 2.16}, "Ta": {"count": 6, "shortest_Å": 2.68, "mean_Å": 2.94}}, "charge_e": -0.47, "volume_Å³": 20.7, "moment_μB": 0.0}, "jump_Å": 2.3, "neighbours_left_behind": 5, "other_atoms_that_moved_over_1_Å": [], "band": [[0.0, 0.0], [0.5, 0.15], [1.0, -0.34], [1.5, -0.89], [2.0, -1.23], [2.3, -1.53], [2.3, -1.56]], "moved_with_spin": false, "rise_in_the_cell's_pressure_from_start_to_top_GPa": -0.01, "estimated_change_at_a_relaxed_volume_eV": {"barrier": 0.0}}, "notes_on_the_results": {"doubts": ["At the end, the guest lies over 1 Å from its place in the hop of the host's own atom."]}}], "run_times": ["r²SCAN relaxations and elastic bands in our DFT code, for a hop into a vacancy, 4 runs (111 atoms): 32 to 45 s each on one H200.", "searches for lower electronic states, and single points in r²SCAN, PBEsol and RPBE, in our DFT code, 6 runs (111 to 112 atoms): 37 to 116 s each on one H200.", "a search for paths on the learned potential PET-MAD-S 1.6, 4 runs (111 atoms): 58 to 569 s each on 4 vCPUs (AMD EPYC, Intel Xeon).", "r²SCAN relaxations and elastic bands in our DFT code, for a hop into a vacancy, 4 runs (111 atoms): 19 to 49 s each on one H100.", "searches for lower electronic states, and single points in r²SCAN, PBEsol and RPBE, in our DFT code, 9 runs (111 to 112 atoms): 36 to 119 s each on one H100.", "r²SCAN relaxations in our DFT code, of a guest on the host's site, 4 runs (112 atoms): 561 to 1,564 s each on 8 vCPUs (Intel Xeon).", "r²SCAN relaxation of an element's crystal in our DFT code, 2 runs (1 atoms): 7 to 11 s each on 8 vCPUs (AMD EPYC).", "PBEsol relaxation of an element's crystal in our DFT code, 2 runs (1 atoms): 7 to 8 s each on 8 vCPUs (AMD EPYC).", "RPBE relaxation of an element's crystal in our DFT code, 2 runs (1 atoms): 7 to 9 s each on 8 vCPUs (AMD EPYC)."]}